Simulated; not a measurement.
{"material": "amorphous Hf₀.₆Zn₀.₄O₀.₉₇N₀.₄₂ on Si", "family": "amorphous insulators on silicon, germanium and other cubic channels", "design": {"channel": "Si", "host": "Hf", "guest": "Zn", "share": 0.4, "nitrogen": 0.3}, "what": "one periodic stack of amorphous Hf₀.₆Zn₀.₄O₀.₉₇N₀.₄₂ and Si(001), with two interfaces", "formula": "Hf32Zn21N26O62Si88", "method": "A stack is periodic, with two abrupt interfaces on Si(001), and has no native oxide, interlayer, hydrogen or fixed charge. The insulator has just enough extra anions to take the electrons of the faces' cut bonds. The insulator was melted and quenched between the faces by the learned potential PET-MAD, with every mass set to 25 u, under restraints that keep the channel whole, its back bonds free of anions, the anions apart and the film unpolarised. Then r²SCAN relaxed it for up to about eight steps at one k-point, with the channel's inner planes held, and lined up the two sides by the potentials at their atoms. The insulator's edges are medians over 6 cells of the glass alone, which PET-MAD quenched and r²SCAN relaxed. They are from PBE0 with 1/ε∞ of exact exchange, in one snapshot of PET-MAD's zero-point and 300 K vibrations. The channel's edges are HSE06's at r²SCAN's lattice, with the valence edge raised as spin–orbit coupling raises r²SCAN's. The code is our DFT code, but for the channel's lattice and spin–orbit shift and the glass's ε∞, which are VASP's.", "check_against_measurements": {"summary": "This method failed its check, against internal photoemission from one group on 12 channels and photoemission from seven groups on silicon. Between channels, a change in the insulator's conduction edge over the channel's valence edge was 0.68 eV off (root mean square), where 0.5 was allowed and predicting no change gives 0.70. A change of insulator was 0.69 eV off for electrons, against 0.64, and 0.87 for holes, against 0.92. Without silica, both were about twice as far off as predicting no change. Against internal photoemission, the conduction edges of insulators other than silica lay 0.5 eV too low on silicon, on average, and 0.5 eV too high on germanium. Barriers for holes were 0.7 eV too high on average, and Al₂O₃'s and HfO₂'s on silicon 0.9 to 2.3 eV too high. Nine of the alloy channels weren't compared, SiGe among them. The channel's gap, which the barrier for electrons subtracts, is unchecked, as are the density, the permittivity and the bonds.", "properties": {}}, "caveats": ["The potential feels no long-range field, and it sets where the ions near the interface end up, and so the interface's dipole. Melting eight pairs again in r²SCAN moved their mean barriers by up to 0.7 eV, and the standard errors leave that out.", "A stack has a gap if r²SCAN gives it over 0.3 eV at its one k-point. The others are averaged in, and the mean is unsound if they are the majority.", "By our own rule, a cell is partly crystallised if its cations' strongest Bragg peak is over half a perfect crystal's. Glassy ones have 0.15 to 0.4 of it, and some lie between.", "The hybrid's gaps of these glasses can miss those of real films by about 2 eV either way. Silica's is 9.9 eV against a measured 8.9 (Afanas'ev and Stesmans, 2000)."], "against_photoemission": "This very pair wasn't compared. In the check's HfO₂ on Si, the insulator's conduction edge over the channel's valence edge is 0.65 eV below the median of 3 series of measurements (whose values span 0.1 eV), and the barrier for holes is 1.12 eV above the median of 6 series of measurements (whose values span 0.6 eV). In the check's Hf₀.₇Si₀.₃O₂ on Si, the insulator's conduction edge over the channel's valence edge is 0.37 eV below the median of 2 series of measurements (whose values span 0.5 eV), and the barrier for holes is 1.20 eV above the median of 2 series of measurements (whose values span 0.6 eV). In the check's Hf₀.₉Si₀.₁O₂ on Si, the insulator's conduction edge over the channel's valence edge is 0.25 eV below one group's measured value, and the barrier for holes is 0.63 eV above one group's measured value. Nitrogen moves the valence edge, and this design may miss by another amount.", "this_stack": {"electron_barrier_ev": 1.037, "hole_barrier_ev": 1.707, "r2scan_gap_at_one_k_point_ev": 0.063}, "mean_of_all_stacks": {"electron_barrier_ev": 0.796, "hole_barrier_ev": 1.948, "percent_with_a_gap": 60.0}, "partly_crystallised": false, "strongest_bragg_peak_of_the_cations": 0.201, "mean_atom_of_the_channel_faces": {"bonds_to_insulator_anions": 1.938, "bonds_to_insulator_cations": 0.188, "bonds_along_the_face": 0.0, "share_with_under_four_bonds": 0.0}, "largest_force_left_ev_angstrom": 0.07, "quench_ps": 14.1, "structure_from_learned_potential": {"lattice_angstrom": [[10.88, 0.0, 0.0], [0.0, 10.88, 0.0], [0.0, 0.0, 31.865]], "sites_fractional": [["Si", 0.0273, 0.0277, 0.4269], ["Si", 0.2405, 0.2224, 0.4202], ["Si", 0.0153, 0.5243, 0.4295], ["Si", 0.2516, 0.7143, 0.4316], ["Si", 0.5152, 0.0198, 0.4221], ["Si", 0.7329, 0.2123, 0.4337], ["Si", 0.538, 0.5419, 0.4332], ["Si", 0.7452, 0.7394, 0.428], ["Si", 0.123, 0.376, 0.3865], ["Si", 0.3772, 0.1196, 0.3776], ["Si", 0.1335, 0.8679, 0.3908], ["Si", 0.3845, 0.6171, 0.3845], ["Si", 0.6371, 0.3798, 0.3928], ["Si", 0.8776, 0.1256, 0.3849], ["Si", 0.6373, 0.8795, 0.3838], ["Si", 0.8743, 0.6234, 0.3846], ["Si", 0.9987, 0.254, 0.3422], ["Si", 0.2465, 0.9908, 0.3412], ["Si", 0.0026, 0.7531, 0.344], ["Si", 0.2509, 0.498, 0.3423], ["Si", 0.5063, 0.2597, 0.3434], ["Si", 0.7554, 0.0032, 0.3405], ["Si", 0.504, 0.7529, 0.3427], ["Si", 0.7515, 0.4957, 0.3429], ["Si", 0.125, 0.125, 0.2987], ["Si", 0.375, 0.375, 0.2987], ["Si", 0.125, 0.625, 0.2987], ["Si", 0.375, 0.875, 0.2987], ["Si", 0.625, 0.125, 0.2987], ["Si", 0.875, 0.375, 0.2987], ["Si", 0.625, 0.625, 0.2987], ["Si", 0.875, 0.875, 0.2987], ["Si", 0.0, 0.0, 0.2561], ["Si", 0.25, 0.25, 0.2561], ["Si", 0.0, 0.5, 0.2561], ["Si", 0.25, 0.75, 0.2561], ["Si", 0.5, 0.0, 0.2561], ["Si", 0.75, 0.25, 0.2561], ["Si", 0.5, 0.5, 0.2561], ["Si", 0.75, 0.75, 0.2561], ["Si", 0.125, 0.375, 0.2134], ["Si", 0.375, 0.125, 0.2134], ["Si", 0.125, 0.875, 0.2134], ["Si", 0.375, 0.625, 0.2134], ["Si", 0.625, 0.375, 0.2134], ["Si", 0.875, 0.125, 0.2134], ["Si", 0.625, 0.875, 0.2134], ["Si", 0.875, 0.625, 0.2134], ["Si", 0.0, 0.25, 0.1707], ["Si", 0.25, 0.0, 0.1707], ["Si", 0.0, 0.75, 0.1707], ["Si", 0.25, 0.5, 0.1707], ["Si", 0.5, 0.25, 0.1707], ["Si", 0.75, 0.0, 0.1707], ["Si", 0.5, 0.75, 0.1707], ["Si", 0.75, 0.5, 0.1707], ["Si", 0.125, 0.125, 0.128], ["Si", 0.375, 0.375, 0.128], ["Si", 0.125, 0.625, 0.128], ["Si", 0.375, 0.875, 0.128], ["Si", 0.625, 0.125, 0.128], ["Si", 0.875, 0.375, 0.128], ["Si", 0.625, 0.625, 0.128], ["Si", 0.875, 0.875, 0.128], ["Si", 0.9943, 0.0051, 0.0855], ["Si", 0.2552, 0.2484, 0.0843], ["Si", 0.0046, 0.494, 0.0846], ["Si", 0.2505, 0.7496, 0.0848], ["Si", 0.5038, 0.9957, 0.0848], ["Si", 0.7533, 0.2494, 0.0843], ["Si", 0.4954, 0.5005, 0.0846], ["Si", 0.7503, 0.7518, 0.0847], ["Si", 0.1339, 0.3725, 0.0404], ["Si", 0.3773, 0.1162, 0.0421], ["Si", 0.1161, 0.8748, 0.0458], ["Si", 0.3729, 0.6252, 0.0401], ["Si", 0.6191, 0.3701, 0.0436], ["Si", 0.8865, 0.1354, 0.0388], ["Si", 0.6308, 0.8779, 0.0396], ["Si", 0.8768, 0.6222, 0.0446], ["Si", 0.0445, 0.2309, 0.9923], ["Si", 0.2289, 0.0057, 0.0031], ["Si", 0.0119, 0.7334, 0.0014], ["Si", 0.2238, 0.5231, 0.9949], ["Si", 0.5203, 0.2228, 0.9989], ["Si", 0.7441, 0.0264, 0.9973], ["Si", 0.5205, 0.7308, 0.9984], ["Si", 0.7304, 0.5164, 0.0056], ["N", 0.6299, 0.7594, 0.8017], ["Hf", 0.3809, 0.364, 0.5055], ["O", 0.458, 0.2608, 0.9545], ["N", 0.6132, 0.6741, 0.4502], ["Zn", 0.6216, 0.5582, 0.9345], ["O", 0.6404, 0.7612, 0.6603], ["Hf", 0.2453, 0.8808, 0.8653], ["Hf", 0.9607, 0.6051, 0.6991], ["Hf", 0.8888, 0.4726, 0.5386], ["O", 0.846, 0.7743, 0.464], ["N", 0.9528, 0.9413, 0.5571], ["O", 0.1523, 0.6363, 0.5425], ["O", 0.7845, 0.2193, 0.482], ["N", 0.5987, 0.554, 0.6154], ["Hf", 0.4243, 0.1671, 0.9009], ["Zn", 0.6693, 0.2356, 0.533], ["Hf", 0.4879, 0.6456, 0.6679], ["O", 0.7462, 0.3025, 0.8839], ["N", 0.2505, 0.4883, 0.9436], ["Hf", 0.111, 0.2901, 0.575], ["N", 0.0, 0.4578, 0.5912], ["O", 0.6605, 0.8835, 0.5095], ["O", 0.3796, 0.7465, 0.8511], ["O", 0.9649, 0.297, 0.5321], ["Hf", 0.8483, 0.0101, 0.6037], ["O", 0.8047, 0.9854, 0.9526], ["Zn", 0.6859, 0.4085, 0.6245], ["Hf", 0.5837, 0.4068, 0.8459], ["Hf", 0.231, 0.8251, 0.6658], ["O", 0.445, 0.0059, 0.7618], ["O", 0.8409, 0.6481, 0.7426], ["Zn", 0.5317, 0.9048, 0.9243], ["Hf", 0.5743, 0.1625, 0.7829], ["O", 0.7582, 0.5207, 0.8255], ["Zn", 0.9078, 0.6306, 0.8446], ["Hf", 0.3086, 0.6998, 0.5665], ["N", 0.0154, 0.3043, 0.9457], ["N", 0.4578, 0.772, 0.9508], ["N", 0.199, 0.4447, 0.768], ["O", 0.3323, 0.7271, 0.4742], ["O", 0.638, 0.1315, 0.9899], ["O", 0.4078, 0.2442, 0.7634], ["N", 0.2017, 0.2099, 0.705], ["Hf", 0.0255, 0.0522, 0.8291], ["O", 0.6102, 0.1264, 0.4389], ["Hf", 0.5283, 0.8406, 0.7477], ["O", 0.69, 0.2915, 0.8069], ["O", 0.9848, 0.4711, 0.8646], ["O", 0.1412, 0.6087, 0.4443], ["Zn", 0.2906, 0.343, 0.6771], ["Zn", 0.377, 0.6212, 0.8042], ["Hf", 0.8646, 0.3489, 0.8334], ["Hf", 0.1446, 0.9364, 0.5761], ["O", 0.969, 0.4962, 0.4784], ["O", 0.8447, 0.0139, 0.8616], ["Zn", 0.1377, 0.1063, 0.9175], ["N", 0.1943, 0.9548, 0.8061], ["O", 0.1972, 0.9952, 0.634], ["Hf", 0.8019, 0.31, 0.7186], ["O", 0.4504, 0.952, 0.4612], ["Zn", 0.1448, 0.5195, 0.5012], ["N", 0.486, 0.4833, 0.7973], ["Hf", 0.1171, 0.827, 0.7671], ["O", 0.5002, 0.7053, 0.5441], ["O", 0.7754, 0.3011, 0.6549], ["O", 0.3602, 0.7064, 0.6279], ["N", 0.3853, 0.4889, 0.6907], ["O", 0.2216, 0.7528, 0.9113], ["O", 0.1149, 0.1184, 0.5481], ["Zn", 0.4017, 0.3274, 0.5913], ["O", 0.9134, 0.3447, 0.7729], ["O", 0.122, 0.6989, 0.7045], ["O", 0.3852, 0.5083, 0.5577], ["O", 0.9528, 0.1683, 0.718], ["O", 0.964, 0.7836, 0.9567], ["Hf", 0.9104, 0.8953, 0.9103], ["O", 0.9822, 0.2201, 0.8477], ["N", 0.2576, 0.4921, 0.8559], ["O", 0.2751, 0.715, 0.7685], ["O", 0.6728, 0.435, 0.7305], ["Hf", 0.0828, 0.3186, 0.743], ["O", 0.7007, 0.1617, 0.7358], ["O", 0.4043, 0.809, 0.6967], ["Zn", 0.7615, 0.8648, 0.6832], ["O", 0.2932, 0.8743, 0.5489], ["Zn", 0.8515, 0.3345, 0.9314], ["N", 0.1662, 0.952, 0.7172], ["Hf", 0.1351, 0.3932, 0.9022], ["O", 0.2067, 0.3692, 0.5258], ["Hf", 0.5685, 0.5287, 0.5506], ["Hf", 0.2716, 0.0802, 0.7546], ["Hf", 0.9379, 0.1188, 0.5199], ["Hf", 0.82, 0.8197, 0.5238], ["O", 0.0413, 0.6953, 0.8086], ["Hf", 0.7716, 0.8926, 0.8152], ["Zn", 0.8457, 0.0361, 0.7397], ["O", 0.1342, 0.1303, 0.4397], ["O", 0.5542, 0.6586, 0.7298], ["Zn", 0.2984, 0.8541, 0.9579], ["N", 0.5074, 0.298, 0.5463], ["N", 0.7984, 0.647, 0.55], ["O", 0.7896, 0.1314, 0.5619], ["O", 0.7405, 0.8711, 0.5931], ["N", 0.0715, 0.9654, 0.8852], ["O", 0.3338, 0.2727, 0.4559], ["N", 0.5666, 0.053, 0.9035], ["Hf", 0.3103, 0.3384, 0.8139], ["O", 0.0118, 0.1868, 0.6242], ["O", 0.6936, 0.9073, 0.7365], ["Zn", 0.0612, 0.6219, 0.5984], ["O", 0.4981, 0.4878, 0.4807], ["Zn", 0.2601, 0.5719, 0.7277], ["O", 0.8346, 0.7792, 0.8668], ["O", 0.3192, 0.0083, 0.8997], ["N", 0.6299, 0.625, 0.9892], ["N", 0.9335, 0.9401, 0.7834], ["O", 0.7259, 0.4061, 0.5541], ["Zn", 0.5648, 0.6941, 0.8516], ["Hf", 0.3385, 0.6063, 0.9004], ["N", 0.5287, 0.5525, 0.8867], ["O", 0.6518, 0.0299, 0.815], ["Zn", 0.1382, 0.5522, 0.8132], ["Zn", 0.4792, 0.4267, 0.7382], ["O", 0.7648, 0.46, 0.959], ["O", 0.882, 0.6619, 0.6475], ["O", 0.8907, 0.974, 0.6661], ["O", 0.1737, 0.2014, 0.7926], ["Zn", 0.706, 0.1198, 0.8778], ["O", 0.1187, 0.6315, 0.9942], ["Zn", 0.9488, 0.3591, 0.6403], ["Hf", 0.0813, 0.0896, 0.6769], ["Hf", 0.5099, 0.7985, 0.4887], ["N", 0.9779, 0.4222, 0.6975], ["Hf", 0.6856, 0.5906, 0.769], ["O", 0.9575, 0.0055, 0.4714], ["O", 0.2303, 0.2435, 0.8862], ["N", 0.1377, 0.1114, 0.9783], ["Hf", 0.7395, 0.6932, 0.6111], ["N", 0.1366, 0.7732, 0.6115], ["N", 0.4653, 0.2613, 0.8471], ["O", 0.2547, 0.3109, 0.6173]]}, "structure_after_r2scan": {"lattice_angstrom": [[10.88, 0.0, 0.0], [0.0, 10.88, 0.0], [0.0, 0.0, 31.865]], "sites_fractional": [["Si", 0.0216, 0.027, 0.4264], ["Si", 0.2386, 0.2198, 0.4208], ["Si", 0.0116, 0.5241, 0.428], ["Si", 0.2448, 0.7138, 0.4296], ["Si", 0.5095, 0.0177, 0.4219], ["Si", 0.7284, 0.2106, 0.432], ["Si", 0.5276, 0.5395, 0.4327], ["Si", 0.7389, 0.735, 0.4291], ["Si", 0.1219, 0.3747, 0.3864], ["Si", 0.3744, 0.1193, 0.3769], ["Si", 0.1284, 0.8676, 0.3902], ["Si", 0.3805, 0.6173, 0.3832], ["Si", 0.6317, 0.3788, 0.3923], ["Si", 0.8741, 0.1247, 0.3836], ["Si", 0.6334, 0.8765, 0.3843], ["Si", 0.8698, 0.6238, 0.3838], ["Si", 0.9981, 0.2526, 0.342], ["Si", 0.244, 0.9901, 0.3411], ["Si", 0.0004, 0.7517, 0.3435], ["Si", 0.2488, 0.4967, 0.342], ["Si", 0.5048, 0.2581, 0.3431], ["Si", 0.752, 0.0003, 0.3408], ["Si", 0.5023, 0.752, 0.3424], ["Si", 0.7485, 0.4944, 0.3427], ["Si", 0.125, 0.125, 0.2987], ["Si", 0.375, 0.375, 0.2987], ["Si", 0.125, 0.625, 0.2987], ["Si", 0.375, 0.875, 0.2987], ["Si", 0.625, 0.125, 0.2987], ["Si", 0.875, 0.375, 0.2987], ["Si", 0.625, 0.625, 0.2987], ["Si", 0.875, 0.875, 0.2987], ["Si", 0.0, 0.0, 0.2561], ["Si", 0.25, 0.25, 0.2561], ["Si", 0.0, 0.5, 0.2561], ["Si", 0.25, 0.75, 0.2561], ["Si", 0.5, 0.0, 0.2561], ["Si", 0.75, 0.25, 0.2561], ["Si", 0.5, 0.5, 0.2561], ["Si", 0.75, 0.75, 0.2561], ["Si", 0.125, 0.375, 0.2134], ["Si", 0.375, 0.125, 0.2134], ["Si", 0.125, 0.875, 0.2134], ["Si", 0.375, 0.625, 0.2134], ["Si", 0.625, 0.375, 0.2134], ["Si", 0.875, 0.125, 0.2134], ["Si", 0.625, 0.875, 0.2134], ["Si", 0.875, 0.625, 0.2134], ["Si", 0.0, 0.25, 0.1707], ["Si", 0.25, 0.0, 0.1707], ["Si", 0.0, 0.75, 0.1707], ["Si", 0.25, 0.5, 0.1707], ["Si", 0.5, 0.25, 0.1707], ["Si", 0.75, 0.0, 0.1707], ["Si", 0.5, 0.75, 0.1707], ["Si", 0.75, 0.5, 0.1707], ["Si", 0.125, 0.125, 0.128], ["Si", 0.375, 0.375, 0.128], ["Si", 0.125, 0.625, 0.128], ["Si", 0.375, 0.875, 0.128], ["Si", 0.625, 0.125, 0.128], ["Si", 0.875, 0.375, 0.128], ["Si", 0.625, 0.625, 0.128], ["Si", 0.875, 0.875, 0.128], ["Si", 0.9913, 0.0089, 0.086], ["Si", 0.2516, 0.2522, 0.0847], ["Si", 0.0009, 0.4975, 0.085], ["Si", 0.2476, 0.7524, 0.0852], ["Si", 0.5004, 0.999, 0.085], ["Si", 0.7496, 0.2534, 0.0842], ["Si", 0.4934, 0.5028, 0.0849], ["Si", 0.7464, 0.7551, 0.0847], ["Si", 0.1293, 0.3766, 0.0406], ["Si", 0.3726, 0.1202, 0.0429], ["Si", 0.1143, 0.8796, 0.0466], ["Si", 0.3688, 0.627, 0.0407], ["Si", 0.6162, 0.3748, 0.043], ["Si", 0.8828, 0.1389, 0.0391], ["Si", 0.6246, 0.8808, 0.0393], ["Si", 0.8731, 0.6256, 0.0451], ["Si", 0.0404, 0.2348, 0.993], ["Si", 0.2262, 0.011, 0.0032], ["Si", 0.0085, 0.7389, 0.0032], ["Si", 0.2186, 0.5282, 0.9959], ["Si", 0.5138, 0.2276, 0.9995], ["Si", 0.7365, 0.0323, 0.9988], ["Si", 0.5129, 0.7335, 0.9985], ["Si", 0.7263, 0.5235, 0.0051], ["N", 0.6189, 0.7671, 0.8013], ["Hf", 0.366, 0.3626, 0.5072], ["O", 0.4493, 0.264, 0.9551], ["N", 0.6057, 0.6689, 0.4494], ["Zn", 0.6195, 0.5672, 0.9334], ["O", 0.6175, 0.7684, 0.6573], ["Hf", 0.2294, 0.8865, 0.8662], ["Hf", 0.9406, 0.6053, 0.6998], ["Hf", 0.8768, 0.4775, 0.5357], ["O", 0.8393, 0.7691, 0.4649], ["N", 0.9386, 0.9474, 0.5563], ["O", 0.1336, 0.6403, 0.5412], ["O", 0.7802, 0.2153, 0.4797], ["N", 0.5806, 0.5526, 0.6153], ["Hf", 0.4133, 0.1705, 0.9017], ["Zn", 0.6566, 0.2438, 0.5345], ["Hf", 0.467, 0.655, 0.6698], ["O", 0.7334, 0.3091, 0.8872], ["N", 0.2423, 0.493, 0.9442], ["Hf", 0.0916, 0.2913, 0.5767], ["N", 0.9801, 0.4568, 0.5914], ["O", 0.6528, 0.8812, 0.5065], ["O", 0.3665, 0.7546, 0.8522], ["O", 0.9499, 0.2999, 0.532], ["Hf", 0.8327, 0.0148, 0.6026], ["O", 0.7934, 0.9952, 0.953], ["Zn", 0.6552, 0.4204, 0.6398], ["Hf", 0.5667, 0.4155, 0.8464], ["Hf", 0.2099, 0.8257, 0.6672], ["O", 0.4231, 0.0104, 0.7621], ["O", 0.8238, 0.6491, 0.7429], ["Zn", 0.5178, 0.9071, 0.9254], ["Hf", 0.5475, 0.1681, 0.7879], ["O", 0.7439, 0.5251, 0.8266], ["Zn", 0.8858, 0.6337, 0.8469], ["Hf", 0.2896, 0.7015, 0.567], ["N", 0.0115, 0.3029, 0.945], ["N", 0.4455, 0.7699, 0.9507], ["N", 0.1762, 0.4388, 0.7717], ["O", 0.3244, 0.7299, 0.4718], ["O", 0.6319, 0.1377, 0.9894], ["O", 0.3763, 0.244, 0.7675], ["N", 0.1767, 0.2082, 0.7057], ["Hf", 0.0099, 0.0571, 0.8289], ["O", 0.6058, 0.1248, 0.4363], ["Hf", 0.5163, 0.8505, 0.7493], ["O", 0.6733, 0.2961, 0.8092], ["O", 0.9719, 0.4752, 0.8662], ["O", 0.1359, 0.6088, 0.4424], ["Zn", 0.2673, 0.3437, 0.6791], ["Zn", 0.3504, 0.6126, 0.8096], ["Hf", 0.8459, 0.3521, 0.8352], ["Hf", 0.13, 0.9402, 0.5766], ["O", 0.963, 0.495, 0.4762], ["O", 0.825, 0.0191, 0.8656], ["Zn", 0.1183, 0.1145, 0.9174], ["N", 0.1759, 0.9532, 0.8061], ["O", 0.1763, 0.9946, 0.6351], ["Hf", 0.7777, 0.3102, 0.722], ["O", 0.4422, 0.9536, 0.4609], ["Zn", 0.1352, 0.5187, 0.5018], ["N", 0.4872, 0.499, 0.7963], ["Hf", 0.0977, 0.8223, 0.7687], ["O", 0.4868, 0.705, 0.5429], ["O", 0.7545, 0.3005, 0.6574], ["O", 0.3415, 0.7096, 0.6283], ["N", 0.3653, 0.491, 0.6918], ["O", 0.2079, 0.7591, 0.9126], ["O", 0.1013, 0.1218, 0.5481], ["Zn", 0.3841, 0.3475, 0.5936], ["O", 0.8917, 0.3428, 0.7743], ["O", 0.1008, 0.6997, 0.7047], ["O", 0.3662, 0.5125, 0.5564], ["O", 0.9256, 0.1647, 0.7188], ["O", 0.9558, 0.7912, 0.9592], ["Hf", 0.8991, 0.899, 0.9125], ["O", 0.9598, 0.2219, 0.8493], ["N", 0.2481, 0.502, 0.8564], ["O", 0.2501, 0.7081, 0.7712], ["O", 0.6541, 0.444, 0.7275], ["Hf", 0.0594, 0.3171, 0.7438], ["O", 0.6681, 0.1711, 0.7383], ["O", 0.3824, 0.8126, 0.6979], ["Zn", 0.7458, 0.866, 0.6808], ["O", 0.2768, 0.8754, 0.5489], ["Zn", 0.8479, 0.3422, 0.9325], ["N", 0.1425, 0.9503, 0.7178], ["Hf", 0.124, 0.4044, 0.9029], ["O", 0.1916, 0.3668, 0.526], ["Hf", 0.5547, 0.5275, 0.5505], ["Hf", 0.2487, 0.0773, 0.7553], ["Hf", 0.9246, 0.1223, 0.5189], ["Hf", 0.8109, 0.8207, 0.5248], ["O", 0.0183, 0.6971, 0.8107], ["Hf", 0.7561, 0.8988, 0.8209], ["Zn", 0.8114, 0.0408, 0.7442], ["O", 0.1301, 0.1278, 0.4377], ["O", 0.5412, 0.6709, 0.7295], ["Zn", 0.2859, 0.8518, 0.96], ["N", 0.4962, 0.3125, 0.5493], ["N", 0.789, 0.6498, 0.5511], ["O", 0.7731, 0.1355, 0.5604], ["O", 0.7283, 0.8721, 0.5904], ["N", 0.0565, 0.9705, 0.8853], ["O", 0.3288, 0.261, 0.4584], ["N", 0.5522, 0.0545, 0.9027], ["Hf", 0.2781, 0.3258, 0.8185], ["O", 0.9908, 0.1842, 0.6238], ["O", 0.6721, 0.9193, 0.7307], ["Zn", 0.0401, 0.6223, 0.5986], ["O", 0.4741, 0.4863, 0.4779], ["Zn", 0.2403, 0.5667, 0.731], ["O", 0.8173, 0.7816, 0.8714], ["O", 0.3041, 0.0199, 0.8972], ["N", 0.6249, 0.6309, 0.9889], ["N", 0.9102, 0.9452, 0.786], ["O", 0.7078, 0.4194, 0.5361], ["Zn", 0.5478, 0.7045, 0.8513], ["Hf", 0.331, 0.6169, 0.9031], ["N", 0.5185, 0.5619, 0.8872], ["O", 0.6308, 0.0274, 0.8124], ["Zn", 0.1131, 0.5505, 0.8158], ["Zn", 0.4586, 0.4335, 0.7401], ["O", 0.7648, 0.4719, 0.9583], ["O", 0.8592, 0.6583, 0.648], ["O", 0.8791, 0.9692, 0.6629], ["O", 0.1417, 0.1931, 0.794], ["Zn", 0.7009, 0.1299, 0.8888], ["O", 0.1161, 0.6386, 0.994], ["Zn", 0.9251, 0.3618, 0.6411], ["Hf", 0.0545, 0.0857, 0.6781], ["Hf", 0.5009, 0.7976, 0.4882], ["N", 0.9588, 0.4218, 0.6986], ["Hf", 0.664, 0.5961, 0.7704], ["O", 0.9519, 0.0066, 0.4706], ["O", 0.2142, 0.2563, 0.88], ["N", 0.1344, 0.1165, 0.9784], ["Hf", 0.721, 0.695, 0.6108], ["N", 0.1208, 0.7728, 0.6102], ["N", 0.45, 0.2652, 0.8468], ["O", 0.2361, 0.3172, 0.6181]]}, "definitions": "The barrier for holes is the channel's valence edge less the insulator's, and that for electrons is the insulator's conduction edge less the channel's. By our own rule, the glass's valence edge passes over one filled level for every 20 anions, which in oxides usually puts it 0.2 to 0.7 eV under the highest, and with nitrogen can put it further. Its conduction edge passes over up to as many empty levels that are spread over fewer than ten atoms.", "run_times": ["r²SCAN and HSE06 on the channel's crystal in our DFT code (8 atoms): 26 s on 16 vCPUs (Intel Xeon).", "melt, quench and vibrations of the glass with PET-MAD, 6 runs (115 atoms): 2,425 to 2,630 s each on 4 vCPUs (AMD EPYC).", "r²SCAN relaxation of the glass in our DFT code, 6 runs (115 atoms): 299 to 652 s each on 16 vCPUs (AMD EPYC, Intel Xeon).", "levels of the glass in our DFT code, once with HSE06 and twice with dielectric-dependent PBE0, 6 runs (115 atoms): 598 to 2,088 s each on 16 vCPUs (AMD EPYC, Intel Xeon).", "melt and quench of the insulator on the channel with PET-MAD, 10 runs (229 atoms): 528 to 1,390 s each on 16 vCPUs (AMD EPYC, Intel Xeon).", "r²SCAN relaxation of the stack in our DFT code, 10 runs (229 atoms): 184 to 527 s each on 16 vCPUs (AMD EPYC, Intel Xeon)."]}